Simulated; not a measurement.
{"formula": "CsRb2CdCl5", "space_group": "I4/mcm", "property": "refractive index and optical absorption", "method": {"name": "r²SCAN+rVV10 by independent particles, moved to HSE06's gap, without excitons, local fields, phonons or spin–orbit coupling", "program": "dft", "known_error": "In our tests on 54 crystals with direct gaps over 1.2 eV, it missed the refractive index measured below the gap by 3% on average, while Abbe numbers were about a quarter too high, and absorption near the edge was often only half the measured."}, "notes": ["The onsets rest on HSE06's gap, which is too narrow in such halides, and leave out excitons, which lower a real edge and so take back part of that error. In our tests on five, that gap lay from 1.5 eV under the measured edge of absorption to 0.3 above it.", "The remaining notes are on the crystal's structure and ground state.", "The gap of a halide in r²SCAN+rVV10 is typically 25 to 35% too narrow, by our tests."], "structure": {"cell": {"a": 8.742, "c": 14.898}, "sites": [["Cs", "4a", 0, 0, 0.25], ["Rb", "8h", 0.1569, 0.6569, 0], ["Cd", "4b", 0, 0.5, 0.25], ["Cl", "4c", 0, 0, 0], ["Cl", "16l", 0.1534, 0.6534, 0.3546]], "relaxed_in": "r²SCAN+rVV10", "starting_structure": "a calculated one from the Alexandria database"}, "values": {"refractive_index_at_long_wavelengths": 1.65, "electronic_permittivity": 2.72, "refractive_index_at_589_nm": 1.67, "refractive_index_at_589_nm_by_polarisation": {"across c": 1.67, "along c": 1.68}, "birefringence_at_long_wavelengths": 0.013, "birefringence_at_589_nm": 0.014, "abbe_number": 44, "onset_of_direct_absorption_at_1_per_μm_eV": 4.95, "onset_above_band_gap_eV": 0.12, "onset_of_direct_absorption_at_10_per_μm_eV": 6.43, "direct_absorption_at_589_nm_per_μm": 0, "efficiency_of_an_ideal_solar_cell_0.5_μm_thick_by_direct_absorption_percent": 0.0}, "ground_state": {"method": "r²SCAN+rVV10", "program": "dft", "energy_above_hull_meV_per_atom": 28, "magnetic_order": "none"}, "notes_on_the_results": {"notes": ["Every transition is moved up by 0.85 eV, which makes the least direct gap 4.88 eV, as in HSE06. The band gap in HSE06 is 4.84 eV, and without phonons nothing is absorbed between the two.", "The transition across r²SCAN+rVV10's least direct gap, at Γ, is weak: its Kane energy 2|p|²/m is 0.41 eV, as a mean over polarisations (0.00 across c and 1.2 along c). The first transition at that point whose mean Kane energy is 1 eV or more lies 1.10 eV higher.", "The polarisations' onsets lie close together: their spread, from where one reaches 1 per μm to where all do, is 0.02 eV.", "Up to 12 eV, the mean ε₂, smoothed by 0.1 eV, has peaks of 1.4 at 6.9 eV, 1.1 at 7.9 eV, 3.9 at 9.0 eV and 3.4 at 10.3 eV."]}, "run_times": {"this_property": ["HSE06 single point with band energies (18 atoms, 16 k-points, bands at 2 k-points): 47 s on 16 vCPUs (Intel Xeon).", "r²SCAN+rVV10 single point with independent-particle optics (18 atoms, 32 k-points, 181 bands, k·p interpolation between the k-points): 2.4 min on 4 vCPUs (Intel Xeon).", "r²SCAN+rVV10 single point with independent-particle optics (18 atoms, 32 k-points, 1 k-point for the optics, 47 empty bands): 65 s on 4 vCPUs (Intel Xeon).", "Together these used 26 vCPU-minutes."]}}